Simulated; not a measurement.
{"material": "amorphous Al₀.₆La₀.₄O₀.₉₁N₀.₃₉ on GaN", "family": "amorphous insulators on GaN and silicon carbide", "design": {"channel": "GaN", "host": "Al", "guest": "La", "share": 0.4, "nitrogen": 0.3}, "what": "one periodic stack of amorphous Al₀.₆La₀.₄O₀.₉₁N₀.₃₉ and GaN(0001), with two interfaces", "formula": "Al30Ga120La20H18N142O51", "method": "Quenched from the melt with the learned potential PET-MAD, and partly relaxed in r²SCAN with the channel's inner planes held. The barriers use this stack's line-up, HSE06 edges for the channel, and dielectric-dependent PBE0 edges for the vibrating glass. The channel is two mirrored halves, whose backs are capped with hydrogen and face each other across a gap.", "check_against_measurements": {"summary": "Barriers for holes were compared with 18 photoemission values from three groups, mostly of simple oxides on GaN. A change of insulator within one group's values was 0.63 eV off, against 1.03 eV for predicting no change, but among the metal oxides alone it was hardly better than predicting no change. Barriers for electrons failed the same check (1.6 eV off, no better than no change), and oxynitrides, the interface's own dipole and the other properties are unchecked.", "properties": {"barrier for holes": {"bar": "missed, with an error in a change of 0.63 eV, where 0.5 was allowed and predicting no change gives 1.03", "least_change_taken_as_resolved": "0.65 eV"}}, "failed": {"barrier for electrons": "an error in a change of 1.63 eV, against a bar of 0.50 and 1.60 for predicting no change"}}, "known_limit": "Against 12 measured cases on GaN and SiC, ten of this method's conduction edges were within about 0.8 eV, as often high as low. MgO's was about 3 eV too low, and that of an oxide of Al and Ti 1.5 eV too high. So a change in the barrier for electrons between insulators was no better than predicting none.", "caveats": ["By our own rule, a cell is partly crystallised if its cations' strongest Bragg peak is over half a perfect crystal's. Glassy ones have 0.15 to 0.4 of it, and some lie between.", "The hybrid's gaps of these glasses can miss those of real films by about 2 eV either way. Silica's is 9.9 eV against a measured 8.9 (Afanas'ev and Stesmans, 2000), and MgO's barriers on GaN are 2.3 eV for holes and 0.1 for electrons, against a measured 1.2 and 2.8 (Supardan and colleagues, 2019)."], "against_photoemission": "This very pair wasn't compared. In the check's Al₂O₃ on GaN, the insulator's conduction edge over the channel's valence edge is 0.13 eV above the median of 3 series of measurements (whose values span 0.8 eV), and the barrier for holes is within 0.1 eV of the median of 2 series of measurements (whose values span 0.8 eV). In the check's Al₀.₆₄Ti₀.₃₆O₁.₆₈ on GaN, the insulator's conduction edge over the channel's valence edge is 1.55 eV above one group's measured value, and the barrier for holes is 0.66 eV above one group's measured value. Nitrogen moves the valence edge, and this design may miss by another amount.", "quench_ps": 13.8, "partly_crystallised": false, "strongest_bragg_peak_of_the_cations": 0.222, "barriers_ev": {"electrons": 1.487, "holes": -0.262}, "r2scan_gap_at_one_k_point_ev": 1.442, "largest_force_left_ev_angstrom": 0.21, "structure_from_learned_potential": {"lattice_angstrom": [[9.567, 5.524, 0.0], [-9.567, 5.524, 0.0], [0.0, 0.0, 47.235]], "sites_fractional": [["Ga", 0.0076, 0.4967, 0.59], ["Ga", 0.1636, 0.8309, 0.5903], ["Ga", 0.9971, 0.0016, 0.5941], ["Ga", 0.1667, 0.3294, 0.5966], ["Ga", 0.3374, 0.6706, 0.5958], ["Ga", 0.324, 0.1569, 0.5977], ["Ga", 0.5002, 0.5003, 0.5867], ["Ga", 0.6715, 0.8285, 0.5935], ["Ga", 0.5028, 0.0076, 0.5973], ["Ga", 0.6756, 0.3589, 0.5951], ["Ga", 0.8241, 0.651, 0.5937], ["Ga", 0.8304, 0.1699, 0.5958], ["N", 0.1735, 0.6676, 0.5791], ["N", 0.3349, 0.0002, 0.5802], ["N", 0.1669, 0.1657, 0.5807], ["N", 0.332, 0.5001, 0.581], ["N", 0.5053, 0.8374, 0.5827], ["N", 0.4957, 0.3292, 0.582], ["N", 0.6672, 0.6642, 0.578], ["N", 0.8289, 0.0011, 0.5808], ["N", 0.667, 0.1791, 0.5832], ["N", 0.8436, 0.5007, 0.5777], ["N", 0.9895, 0.8279, 0.5813], ["N", 0.0013, 0.3262, 0.5798], ["Ga", 0.1681, 0.667, 0.5382], ["Ga", 0.3349, 0.0012, 0.5393], ["Ga", 0.1673, 0.1669, 0.5397], ["Ga", 0.3306, 0.4997, 0.5387], ["Ga", 0.5004, 0.8343, 0.5402], ["Ga", 0.4989, 0.3299, 0.5389], ["Ga", 0.6683, 0.6682, 0.5372], ["Ga", 0.833, 0.0009, 0.5394], ["Ga", 0.667, 0.1682, 0.5404], ["Ga", 0.8342, 0.4998, 0.5376], ["Ga", 0.998, 0.8329, 0.5392], ["Ga", 0.9998, 0.3309, 0.5389], ["N", 0.0, 0.5, 0.5255], ["N", 0.1667, 0.8333, 0.5255], ["N", 0.0, 0.0, 0.5255], ["N", 0.1667, 0.3333, 0.5255], ["N", 0.3333, 0.6667, 0.5255], ["N", 0.3333, 0.1667, 0.5255], ["N", 0.5, 0.5, 0.5255], ["N", 0.6667, 0.8333, 0.5255], ["N", 0.5, 0.0, 0.5255], ["N", 0.6667, 0.3333, 0.5255], ["N", 0.8333, 0.6667, 0.5255], ["N", 0.8333, 0.1667, 0.5255], ["Ga", 0.0, 0.5, 0.484], ["Ga", 0.1667, 0.8333, 0.484], ["Ga", 0.0, 0.0, 0.484], ["Ga", 0.1667, 0.3333, 0.484], ["Ga", 0.3333, 0.6667, 0.484], ["Ga", 0.3333, 0.1667, 0.484], ["Ga", 0.5, 0.5, 0.484], ["Ga", 0.6667, 0.8333, 0.484], ["Ga", 0.5, 0.0, 0.484], ["Ga", 0.6667, 0.3333, 0.484], ["Ga", 0.8333, 0.6667, 0.484], ["Ga", 0.8333, 0.1667, 0.484], ["N", 0.1667, 0.6667, 0.4705], ["N", 0.3333, 1.0, 0.4705], ["N", 0.1667, 0.1667, 0.4705], ["N", 0.3333, 0.5, 0.4705], ["N", 0.5, 0.8333, 0.4705], ["N", 0.5, 0.3333, 0.4705], ["N", 0.6667, 0.6667, 0.4705], ["N", 0.8333, 1.0, 0.4705], ["N", 0.6667, 0.1667, 0.4705], ["N", 0.8333, 0.5, 0.4705], ["N", 0.0, 0.8333, 0.4705], ["N", 1.0, 0.3333, 0.4705], ["Ga", 0.1667, 0.6667, 0.4291], ["Ga", 0.3333, 1.0, 0.4291], ["Ga", 0.1667, 0.1667, 0.4291], ["Ga", 0.3333, 0.5, 0.4291], ["Ga", 0.5, 0.8333, 0.4291], ["Ga", 0.5, 0.3333, 0.4291], ["Ga", 0.6667, 0.6667, 0.4291], ["Ga", 0.8333, 1.0, 0.4291], ["Ga", 0.6667, 0.1667, 0.4291], ["Ga", 0.8333, 0.5, 0.4291], ["Ga", 0.0, 0.8333, 0.4291], ["Ga", 1.0, 0.3333, 0.4291], ["N", 0.0, 0.5, 0.4155], ["N", 0.1667, 0.8333, 0.4155], ["N", 0.0, 0.0, 0.4155], ["N", 0.1667, 0.3333, 0.4155], ["N", 0.3333, 0.6667, 0.4155], ["N", 0.3333, 0.1667, 0.4155], ["N", 0.5, 0.5, 0.4155], ["N", 0.6667, 0.8333, 0.4155], ["N", 0.5, 0.0, 0.4155], ["N", 0.6667, 0.3333, 0.4155], ["N", 0.8333, 0.6667, 0.4155], ["N", 0.8333, 0.1667, 0.4155], ["Ga", 0.0, 0.5, 0.3741], ["Ga", 0.1667, 0.8333, 0.3741], ["Ga", 0.0, 0.0, 0.3741], ["Ga", 0.1667, 0.3333, 0.3741], ["Ga", 0.3333, 0.6667, 0.3741], ["Ga", 0.3333, 0.1667, 0.3741], ["Ga", 0.5, 0.5, 0.3741], ["Ga", 0.6667, 0.8333, 0.3741], ["Ga", 0.5, 0.0, 0.3741], ["Ga", 0.6667, 0.3333, 0.3741], ["Ga", 0.8333, 0.6667, 0.3741], ["Ga", 0.8333, 0.1667, 0.3741], ["N", 0.1667, 0.6667, 0.3605], ["N", 0.3333, 1.0, 0.3605], ["N", 0.1667, 0.1667, 0.3605], ["N", 0.3333, 0.5, 0.3605], ["N", 0.5, 0.8333, 0.3605], ["N", 0.5, 0.3333, 0.3605], ["N", 0.6667, 0.6667, 0.3605], ["N", 0.8333, 1.0, 0.3605], ["N", 0.6667, 0.1667, 0.3605], ["N", 0.8333, 0.5, 0.3605], ["N", 0.0, 0.8333, 0.3605], ["N", 1.0, 0.3333, 0.3605], ["H", 0.3333, 1.0, 0.3389], ["H", 0.1667, 0.1667, 0.3389], ["H", 0.3333, 0.5, 0.3389], ["H", 0.5, 0.8333, 0.3389], ["H", 0.6667, 0.6667, 0.3389], ["H", 0.6667, 0.1667, 0.3389], ["H", 0.8333, 0.5, 0.3389], ["H", 0.0, 0.8333, 0.3389], ["H", 1.0, 0.3333, 0.3389], ["Ga", 0.0061, 0.5037, 0.0015], ["Ga", 0.1715, 0.8389, 0.0008], ["Ga", 0.0123, 0.0071, 0.9954], ["Ga", 0.1735, 0.3412, 0.0003], ["Ga", 0.3388, 0.6736, 0.0016], ["Ga", 0.3378, 0.1757, 0.9976], ["Ga", 0.5046, 0.506, 0.0023], ["Ga", 0.6738, 0.8423, 0.0006], ["Ga", 0.4986, 0.0054, 0.9983], ["Ga", 0.6697, 0.3366, 0.0083], ["Ga", 0.8429, 0.6762, 0.0022], ["Ga", 0.8443, 0.1716, 0.0002], ["N", 0.1709, 0.6707, 0.0143], ["N", 0.3361, 0.0076, 0.0136], ["N", 0.1718, 0.1749, 0.0129], ["N", 0.3381, 0.5062, 0.0143], ["N", 0.506, 0.8417, 0.0134], ["N", 0.5055, 0.3406, 0.0149], ["N", 0.6737, 0.6736, 0.0139], ["N", 0.8435, 0.0049, 0.0128], ["N", 0.6719, 0.169, 0.0127], ["N", 0.8376, 0.5054, 0.014], ["N", 0.0067, 0.8399, 0.0141], ["N", 0.0061, 0.3375, 0.0145], ["Ga", 0.1675, 0.6678, 0.0554], ["Ga", 0.3337, 0.0013, 0.0546], ["Ga", 0.1666, 0.1668, 0.0541], ["Ga", 0.3329, 0.5002, 0.0556], ["Ga", 0.5011, 0.8347, 0.0549], ["Ga", 0.4979, 0.3331, 0.0562], ["Ga", 0.6677, 0.668, 0.0554], ["Ga", 0.8361, 0.0005, 0.0543], ["Ga", 0.667, 0.1641, 0.0555], ["Ga", 0.8356, 0.5025, 0.0563], ["Ga", 0.0019, 0.8359, 0.055], ["Ga", 0.0011, 0.3333, 0.0554], ["N", 0.0, 0.5, 0.0685], ["N", 0.1667, 0.8333, 0.0685], ["N", 0.0, 0.0, 0.0685], ["N", 0.1667, 0.3333, 0.0685], ["N", 0.3333, 0.6667, 0.0685], ["N", 0.3333, 0.1667, 0.0685], ["N", 0.5, 0.5, 0.0685], ["N", 0.6667, 0.8333, 0.0685], ["N", 0.5, 0.0, 0.0685], ["N", 0.6667, 0.3333, 0.0685], ["N", 0.8333, 0.6667, 0.0685], ["N", 0.8333, 0.1667, 0.0685], ["Ga", 0.0, 0.5, 0.11], ["Ga", 0.1667, 0.8333, 0.11], ["Ga", 0.0, 0.0, 0.11], ["Ga", 0.1667, 0.3333, 0.11], ["Ga", 0.3333, 0.6667, 0.11], ["Ga", 0.3333, 0.1667, 0.11], ["Ga", 0.5, 0.5, 0.11], ["Ga", 0.6667, 0.8333, 0.11], ["Ga", 0.5, 0.0, 0.11], ["Ga", 0.6667, 0.3333, 0.11], ["Ga", 0.8333, 0.6667, 0.11], ["Ga", 0.8333, 0.1667, 0.11], ["N", 0.1667, 0.6667, 0.1235], ["N", 0.3333, 1.0, 0.1235], ["N", 0.1667, 0.1667, 0.1235], ["N", 0.3333, 0.5, 0.1235], ["N", 0.5, 0.8333, 0.1235], ["N", 0.5, 0.3333, 0.1235], ["N", 0.6667, 0.6667, 0.1235], ["N", 0.8333, 1.0, 0.1235], ["N", 0.6667, 0.1667, 0.1235], ["N", 0.8333, 0.5, 0.1235], ["N", 0.0, 0.8333, 0.1235], ["N", 1.0, 0.3333, 0.1235], ["Ga", 0.1667, 0.6667, 0.165], ["Ga", 0.3333, 1.0, 0.165], ["Ga", 0.1667, 0.1667, 0.165], ["Ga", 0.3333, 0.5, 0.165], ["Ga", 0.5, 0.8333, 0.165], ["Ga", 0.5, 0.3333, 0.165], ["Ga", 0.6667, 0.6667, 0.165], ["Ga", 0.8333, 1.0, 0.165], ["Ga", 0.6667, 0.1667, 0.165], ["Ga", 0.8333, 0.5, 0.165], ["Ga", 0.0, 0.8333, 0.165], ["Ga", 1.0, 0.3333, 0.165], ["N", 0.0, 0.5, 0.1785], ["N", 0.1667, 0.8333, 0.1785], ["N", 0.0, 0.0, 0.1785], ["N", 0.1667, 0.3333, 0.1785], ["N", 0.3333, 0.6667, 0.1785], ["N", 0.3333, 0.1667, 0.1785], ["N", 0.5, 0.5, 0.1785], ["N", 0.6667, 0.8333, 0.1785], ["N", 0.5, 0.0, 0.1785], ["N", 0.6667, 0.3333, 0.1785], ["N", 0.8333, 0.6667, 0.1785], ["N", 0.8333, 0.1667, 0.1785], ["Ga", 0.0, 0.5, 0.2199], ["Ga", 0.1667, 0.8333, 0.2199], ["Ga", 0.0, 0.0, 0.2199], ["Ga", 0.1667, 0.3333, 0.2199], ["Ga", 0.3333, 0.6667, 0.2199], ["Ga", 0.3333, 0.1667, 0.2199], ["Ga", 0.5, 0.5, 0.2199], ["Ga", 0.6667, 0.8333, 0.2199], ["Ga", 0.5, 0.0, 0.2199], ["Ga", 0.6667, 0.3333, 0.2199], ["Ga", 0.8333, 0.6667, 0.2199], ["Ga", 0.8333, 0.1667, 0.2199], ["N", 0.1667, 0.6667, 0.2335], ["N", 0.3333, 1.0, 0.2335], ["N", 0.1667, 0.1667, 0.2335], ["N", 0.3333, 0.5, 0.2335], ["N", 0.5, 0.8333, 0.2335], ["N", 0.5, 0.3333, 0.2335], ["N", 0.6667, 0.6667, 0.2335], ["N", 0.8333, 1.0, 0.2335], ["N", 0.6667, 0.1667, 0.2335], ["N", 0.8333, 0.5, 0.2335], ["N", 0.0, 0.8333, 0.2335], ["N", 1.0, 0.3333, 0.2335], ["H", 0.3333, 1.0, 0.2551], ["H", 0.1667, 0.1667, 0.2551], ["H", 0.3333, 0.5, 0.2551], ["H", 0.5, 0.8333, 0.2551], ["H", 0.6667, 0.6667, 0.2551], ["H", 0.6667, 0.1667, 0.2551], ["H", 0.8333, 0.5, 0.2551], ["H", 0.0, 0.8333, 0.2551], ["H", 1.0, 0.3333, 0.2551], ["Al", 0.9898, 0.1818, 0.6471], ["N", 0.4332, 0.3942, 0.7988], ["O", 0.1629, 0.8064, 0.9615], ["O", 0.8908, 0.8916, 0.8512], ["La", 0.9937, 0.6409, 0.6562], ["O", 0.9095, 0.5282, 0.7909], ["O", 0.5653, 0.2213, 0.756], ["O", 0.868, 0.1794, 0.9611], ["O", 0.7917, 0.481, 0.882], ["O", 0.4255, 0.7033, 0.758], ["La", 0.8372, 0.4861, 0.9284], ["Al", 0.1747, 0.5022, 0.6468], ["N", 0.1582, 0.4856, 0.8066], ["N", 0.3536, 0.6845, 0.8538], ["Al", 0.9324, 0.7039, 0.7904], ["N", 0.9641, 0.364, 0.9104], ["Al", 0.3894, 0.3475, 0.7607], ["O", 0.1588, 0.83, 0.6289], ["Al", 0.2768, 0.8251, 0.7059], ["N", 0.4777, 0.9958, 0.9583], ["O", 0.2834, 0.1665, 0.7517], ["O", 0.8004, 0.6786, 0.8162], ["O", 0.6735, 0.6286, 0.9167], ["Al", 0.3326, 0.2395, 0.8225], ["O", 0.4821, 0.2251, 0.6979], ["Al", 0.725, 0.7597, 0.8387], ["O", 0.8398, 0.7136, 0.7599], ["O", 0.6758, 0.7774, 0.6316], ["N", 0.9521, 0.0456, 0.7662], ["O", 0.8521, 0.7353, 0.6724], ["Al", 0.4794, 0.8277, 0.8278], ["O", 0.2691, 0.3483, 0.7008], ["Al", 0.5645, 0.6645, 0.8952], ["O", 0.0304, 0.4994, 0.6286], ["La", 0.807, 0.2791, 0.868], ["Al", 0.4214, 0.1412, 0.732], ["O", 0.5286, 0.4793, 0.7409], ["O", 0.9889, 0.1346, 0.6828], ["N", 0.2461, 0.954, 0.8569], ["Al", 0.4376, 0.0719, 0.8478], ["N", 0.3359, 0.9512, 0.7351], ["N", 0.7336, 0.529, 0.6279], ["N", 0.1105, 0.8827, 0.7824], ["Al", 0.6832, 0.6842, 0.9509], ["O", 0.5195, 0.9669, 0.855], ["O", 0.5686, 0.5742, 0.6774], ["Al", 0.0067, 0.3404, 0.9464], ["O", 0.6145, 0.2485, 0.9221], ["O", 0.3685, 0.8531, 0.8041], ["N", 0.3695, 0.2198, 0.9599], ["Al", 0.1407, 0.8733, 0.742], ["O", 0.1591, 0.2209, 0.9114], ["Al", 0.6993, 0.6505, 0.6501], ["O", 0.3406, 0.678, 0.9613], ["N", 0.6891, 0.8069, 0.7326], ["Al", 0.1902, 0.6187, 0.8356], ["O", 0.8465, 0.6903, 0.9616], ["La", 0.7405, 0.5899, 0.7153], ["La", 0.1646, 0.4011, 0.8832], ["Al", 0.2283, 0.9025, 0.8956], ["O", 0.9779, 0.1967, 0.8594], ["O", 0.6531, 0.0532, 0.695], ["La", 0.6361, 0.3139, 0.7984], ["O", 0.8565, 0.4667, 0.6954], ["La", 0.9477, 0.6922, 0.8614], ["La", 0.6724, 0.0142, 0.9329], ["Al", 0.8725, 0.8857, 0.7444], ["O", 0.8335, 0.1766, 0.6358], ["O", 0.0284, 0.924, 0.724], ["N", 0.0366, 0.7984, 0.9062], ["N", 0.4947, 0.0081, 0.6378], ["Al", 0.3548, 0.532, 0.9473], ["O", 0.2352, 0.8972, 0.6775], ["Al", 0.3156, 0.9737, 0.6445], ["La", 0.6664, 0.2233, 0.671], ["La", 0.8855, 0.0754, 0.8148], ["O", 0.6162, 0.6258, 0.8628], ["O", 0.185, 0.3878, 0.96], ["O", 0.3347, 0.6505, 0.6353], ["La", 0.0976, 0.0708, 0.8718], ["La", 0.602, 0.6656, 0.7789], ["Al", 0.4336, 0.8206, 0.881], ["O", 0.0135, 0.491, 0.8497], ["Al", 0.0259, 0.5242, 0.7111], ["O", 0.134, 0.541, 0.6809], ["O", 0.2578, 0.3966, 0.7592], ["Al", 0.9714, 0.435, 0.8116], ["N", 0.6419, 0.8345, 0.8163], ["O", 0.4119, 0.7853, 0.7006], ["O", 0.6864, 0.8402, 0.9607], ["Al", 0.1249, 0.0656, 0.7777], ["N", 0.1053, 0.7042, 0.7246], ["La", 0.3984, 0.5735, 0.7152], ["O", 0.5886, 0.8337, 0.8975], ["O", 0.2984, 0.0702, 0.9145], ["Al", 0.2325, 0.3754, 0.7967], ["Al", 0.0275, 0.8344, 0.944], ["O", 0.3927, 0.544, 0.9107], ["O", 0.9785, 0.4695, 0.9638], ["Al", 0.3225, 0.8207, 0.9464], ["La", 0.556, 0.8606, 0.66], ["O", 0.3182, 0.2798, 0.8585], ["La", 0.5763, 0.9444, 0.7381], ["N", 0.3054, 0.1311, 0.6375], ["N", 0.3349, 0.8338, 0.9089], ["N", 0.154, 0.1834, 0.8085], ["La", 0.0632, 0.2367, 0.7273], ["N", 0.1632, 0.3361, 0.6372], ["O", 0.0524, 0.4328, 0.7375], ["N", 0.055, 0.0, 0.9576], ["O", 0.5115, 0.5527, 0.9641], ["N", 0.5817, 0.2519, 0.8502], ["Al", 0.4507, 0.1381, 0.9393], ["Al", 0.2075, 0.1404, 0.9383], ["La", 0.3788, 0.3328, 0.6629], ["La", 0.5362, 0.3764, 0.8822], ["O", 0.3746, 0.1024, 0.8131], ["O", 0.9838, 0.0289, 0.6321], ["La", 0.0529, 0.9676, 0.6731], ["Al", 0.2379, 0.9037, 0.8143], ["O", 0.8277, 0.2649, 0.8142], ["La", 0.2085, 0.6586, 0.769], ["O", 0.1138, 0.7198, 0.8227]]}, "structure_after_r2scan": {"lattice_angstrom": [[9.567, 5.524, 0.0], [-9.567, 5.524, 0.0], [0.0, 0.0, 47.235]], "sites_fractional": [["Ga", 0.0023, 0.4939, 0.5905], ["Ga", 0.1594, 0.8271, 0.5898], ["Ga", 0.9931, 0.998, 0.5935], ["Ga", 0.167, 0.3272, 0.5962], ["Ga", 0.3326, 0.663, 0.5957], ["Ga", 0.3217, 0.1543, 0.5968], ["Ga", 0.5131, 0.4984, 0.5926], ["Ga", 0.6666, 0.8264, 0.5933], ["Ga", 0.4975, 0.0018, 0.597], ["Ga", 0.6626, 0.3483, 0.5938], ["Ga", 0.8144, 0.6492, 0.5917], ["Ga", 0.8282, 0.168, 0.5957], ["N", 0.1691, 0.6632, 0.5791], ["N", 0.3305, 0.9954, 0.5798], ["N", 0.1624, 0.1614, 0.5804], ["N", 0.3382, 0.4972, 0.5824], ["N", 0.4995, 0.8328, 0.5825], ["N", 0.488, 0.3218, 0.5798], ["N", 0.6636, 0.6668, 0.5767], ["N", 0.8254, 0.9992, 0.5806], ["N", 0.6634, 0.1737, 0.5829], ["N", 0.8367, 0.4968, 0.5787], ["N", 0.9858, 0.8248, 0.5808], ["N", 0.9997, 0.3257, 0.5798], ["Ga", 0.168, 0.6664, 0.5384], ["Ga", 0.3346, 0.0012, 0.5393], ["Ga", 0.1672, 0.1668, 0.5396], ["Ga", 0.3338, 0.4993, 0.5402], ["Ga", 0.4996, 0.8334, 0.5403], ["Ga", 0.4975, 0.3309, 0.5389], ["Ga", 0.6661, 0.6672, 0.537], ["Ga", 0.8322, 0.0003, 0.5394], ["Ga", 0.6663, 0.1677, 0.5404], ["Ga", 0.8338, 0.4994, 0.5379], ["Ga", 0.9973, 0.8327, 0.539], ["Ga", 0.0001, 0.3309, 0.5391], ["N", 0.0, 0.5, 0.5255], ["N", 0.1667, 0.8333, 0.5255], ["N", 0.0, 0.0, 0.5255], ["N", 0.1667, 0.3333, 0.5255], ["N", 0.3333, 0.6667, 0.5255], ["N", 0.3333, 0.1667, 0.5255], ["N", 0.5, 0.5, 0.5255], ["N", 0.6667, 0.8333, 0.5255], ["N", 0.5, 0.0, 0.5255], ["N", 0.6667, 0.3333, 0.5255], ["N", 0.8333, 0.6667, 0.5255], ["N", 0.8333, 0.1667, 0.5255], ["Ga", 0.0, 0.5, 0.484], ["Ga", 0.1667, 0.8333, 0.484], ["Ga", 0.0, 0.0, 0.484], ["Ga", 0.1667, 0.3333, 0.484], ["Ga", 0.3333, 0.6667, 0.484], ["Ga", 0.3333, 0.1667, 0.484], ["Ga", 0.5, 0.5, 0.484], ["Ga", 0.6667, 0.8333, 0.484], ["Ga", 0.5, 0.0, 0.484], ["Ga", 0.6667, 0.3333, 0.484], ["Ga", 0.8333, 0.6667, 0.484], ["Ga", 0.8333, 0.1667, 0.484], ["N", 0.1667, 0.6667, 0.4705], ["N", 0.3333, 1.0, 0.4705], ["N", 0.1667, 0.1667, 0.4705], ["N", 0.3333, 0.5, 0.4705], ["N", 0.5, 0.8333, 0.4705], ["N", 0.5, 0.3333, 0.4705], ["N", 0.6667, 0.6667, 0.4705], ["N", 0.8333, 1.0, 0.4705], ["N", 0.6667, 0.1667, 0.4705], ["N", 0.8333, 0.5, 0.4705], ["N", 0.0, 0.8333, 0.4705], ["N", 1.0, 0.3333, 0.4705], ["Ga", 0.1667, 0.6667, 0.4291], ["Ga", 0.3333, 1.0, 0.4291], ["Ga", 0.1667, 0.1667, 0.4291], ["Ga", 0.3333, 0.5, 0.4291], ["Ga", 0.5, 0.8333, 0.4291], ["Ga", 0.5, 0.3333, 0.4291], ["Ga", 0.6667, 0.6667, 0.4291], ["Ga", 0.8333, 1.0, 0.4291], ["Ga", 0.6667, 0.1667, 0.4291], ["Ga", 0.8333, 0.5, 0.4291], ["Ga", 0.0, 0.8333, 0.4291], ["Ga", 1.0, 0.3333, 0.4291], ["N", 0.0, 0.5, 0.4155], ["N", 0.1667, 0.8333, 0.4155], ["N", 0.0, 0.0, 0.4155], ["N", 0.1667, 0.3333, 0.4155], ["N", 0.3333, 0.6667, 0.4155], ["N", 0.3333, 0.1667, 0.4155], ["N", 0.5, 0.5, 0.4155], ["N", 0.6667, 0.8333, 0.4155], ["N", 0.5, 0.0, 0.4155], ["N", 0.6667, 0.3333, 0.4155], ["N", 0.8333, 0.6667, 0.4155], ["N", 0.8333, 0.1667, 0.4155], ["Ga", 0.0, 0.5, 0.3741], ["Ga", 0.1667, 0.8333, 0.3741], ["Ga", 0.0, 0.0, 0.3741], ["Ga", 0.1667, 0.3333, 0.3741], ["Ga", 0.3333, 0.6667, 0.3741], ["Ga", 0.3333, 0.1667, 0.3741], ["Ga", 0.5, 0.5, 0.3741], ["Ga", 0.6667, 0.8333, 0.3741], ["Ga", 0.5, 0.0, 0.3741], ["Ga", 0.6667, 0.3333, 0.3741], ["Ga", 0.8333, 0.6667, 0.3741], ["Ga", 0.8333, 0.1667, 0.3741], ["N", 0.1667, 0.6667, 0.3605], ["N", 0.3333, 1.0, 0.3605], ["N", 0.1667, 0.1667, 0.3605], ["N", 0.3333, 0.5, 0.3605], ["N", 0.5, 0.8333, 0.3605], ["N", 0.5, 0.3333, 0.3605], ["N", 0.6667, 0.6667, 0.3605], ["N", 0.8333, 1.0, 0.3605], ["N", 0.6667, 0.1667, 0.3605], ["N", 0.8333, 0.5, 0.3605], ["N", 0.0, 0.8333, 0.3605], ["N", 1.0, 0.3333, 0.3605], ["H", 0.3333, 1.0, 0.3389], ["H", 0.1667, 0.1667, 0.3389], ["H", 0.3333, 0.5, 0.3389], ["H", 0.5, 0.8333, 0.3389], ["H", 0.6667, 0.6667, 0.3389], ["H", 0.6667, 0.1667, 0.3389], ["H", 0.8333, 0.5, 0.3389], ["H", 0.0, 0.8333, 0.3389], ["H", 1.0, 0.3333, 0.3389], ["Ga", 0.0046, 0.5009, 0.0014], ["Ga", 0.1679, 0.8358, 0.001], ["Ga", 0.0102, 0.0064, 0.9957], ["Ga", 0.1703, 0.3384, 0.0003], ["Ga", 0.3366, 0.6699, 0.0014], ["Ga", 0.3375, 0.1736, 0.9964], ["Ga", 0.5022, 0.5041, 0.0023], ["Ga", 0.6712, 0.8406, 0.0004], ["Ga", 0.493, 0.9991, 0.998], ["Ga", 0.6684, 0.3348, 0.007], ["Ga", 0.8397, 0.6746, 0.0025], ["Ga", 0.8416, 0.1695, 0.9993], ["N", 0.1694, 0.6685, 0.0143], ["N", 0.3329, 0.0051, 0.0135], ["N", 0.1721, 0.1736, 0.0127], ["N", 0.3355, 0.5034, 0.0145], ["N", 0.5031, 0.838, 0.0136], ["N", 0.5038, 0.3386, 0.0144], ["N", 0.6708, 0.6718, 0.0142], ["N", 0.841, 0.0035, 0.0128], ["N", 0.6685, 0.1659, 0.0122], ["N", 0.8364, 0.5041, 0.0139], ["N", 0.0043, 0.8386, 0.0143], ["N", 0.0033, 0.3342, 0.0147], ["Ga", 0.1674, 0.6675, 0.0553], ["Ga", 0.3333, 0.0012, 0.0544], ["Ga", 0.1669, 0.1668, 0.0538], ["Ga", 0.3324, 0.4999, 0.0555], ["Ga", 0.5006, 0.8342, 0.0548], ["Ga", 0.4978, 0.3329, 0.0557], ["Ga", 0.6672, 0.6679, 0.0553], ["Ga", 0.8358, 0.0004, 0.0541], ["Ga", 0.6667, 0.1638, 0.055], ["Ga", 0.8351, 0.502, 0.056], ["Ga", 0.0016, 0.8358, 0.055], ["Ga", 0.0007, 0.3327, 0.0553], ["N", 0.0, 0.5, 0.0685], ["N", 0.1667, 0.8333, 0.0685], ["N", 0.0, 0.0, 0.0685], ["N", 0.1667, 0.3333, 0.0685], ["N", 0.3333, 0.6667, 0.0685], ["N", 0.3333, 0.1667, 0.0685], ["N", 0.5, 0.5, 0.0685], ["N", 0.6667, 0.8333, 0.0685], ["N", 0.5, 0.0, 0.0685], ["N", 0.6667, 0.3333, 0.0685], ["N", 0.8333, 0.6667, 0.0685], ["N", 0.8333, 0.1667, 0.0685], ["Ga", 0.0, 0.5, 0.11], ["Ga", 0.1667, 0.8333, 0.11], ["Ga", 0.0, 0.0, 0.11], ["Ga", 0.1667, 0.3333, 0.11], ["Ga", 0.3333, 0.6667, 0.11], ["Ga", 0.3333, 0.1667, 0.11], ["Ga", 0.5, 0.5, 0.11], ["Ga", 0.6667, 0.8333, 0.11], ["Ga", 0.5, 0.0, 0.11], ["Ga", 0.6667, 0.3333, 0.11], ["Ga", 0.8333, 0.6667, 0.11], ["Ga", 0.8333, 0.1667, 0.11], ["N", 0.1667, 0.6667, 0.1235], ["N", 0.3333, 1.0, 0.1235], ["N", 0.1667, 0.1667, 0.1235], ["N", 0.3333, 0.5, 0.1235], ["N", 0.5, 0.8333, 0.1235], ["N", 0.5, 0.3333, 0.1235], ["N", 0.6667, 0.6667, 0.1235], ["N", 0.8333, 1.0, 0.1235], ["N", 0.6667, 0.1667, 0.1235], ["N", 0.8333, 0.5, 0.1235], ["N", 0.0, 0.8333, 0.1235], ["N", 1.0, 0.3333, 0.1235], ["Ga", 0.1667, 0.6667, 0.165], ["Ga", 0.3333, 1.0, 0.165], ["Ga", 0.1667, 0.1667, 0.165], ["Ga", 0.3333, 0.5, 0.165], ["Ga", 0.5, 0.8333, 0.165], ["Ga", 0.5, 0.3333, 0.165], ["Ga", 0.6667, 0.6667, 0.165], ["Ga", 0.8333, 1.0, 0.165], ["Ga", 0.6667, 0.1667, 0.165], ["Ga", 0.8333, 0.5, 0.165], ["Ga", 0.0, 0.8333, 0.165], ["Ga", 1.0, 0.3333, 0.165], ["N", 0.0, 0.5, 0.1785], ["N", 0.1667, 0.8333, 0.1785], ["N", 0.0, 0.0, 0.1785], ["N", 0.1667, 0.3333, 0.1785], ["N", 0.3333, 0.6667, 0.1785], ["N", 0.3333, 0.1667, 0.1785], ["N", 0.5, 0.5, 0.1785], ["N", 0.6667, 0.8333, 0.1785], ["N", 0.5, 0.0, 0.1785], ["N", 0.6667, 0.3333, 0.1785], ["N", 0.8333, 0.6667, 0.1785], ["N", 0.8333, 0.1667, 0.1785], ["Ga", 0.0, 0.5, 0.2199], ["Ga", 0.1667, 0.8333, 0.2199], ["Ga", 0.0, 0.0, 0.2199], ["Ga", 0.1667, 0.3333, 0.2199], ["Ga", 0.3333, 0.6667, 0.2199], ["Ga", 0.3333, 0.1667, 0.2199], ["Ga", 0.5, 0.5, 0.2199], ["Ga", 0.6667, 0.8333, 0.2199], ["Ga", 0.5, 0.0, 0.2199], ["Ga", 0.6667, 0.3333, 0.2199], ["Ga", 0.8333, 0.6667, 0.2199], ["Ga", 0.8333, 0.1667, 0.2199], ["N", 0.1667, 0.6667, 0.2335], ["N", 0.3333, 1.0, 0.2335], ["N", 0.1667, 0.1667, 0.2335], ["N", 0.3333, 0.5, 0.2335], ["N", 0.5, 0.8333, 0.2335], ["N", 0.5, 0.3333, 0.2335], ["N", 0.6667, 0.6667, 0.2335], ["N", 0.8333, 1.0, 0.2335], ["N", 0.6667, 0.1667, 0.2335], ["N", 0.8333, 0.5, 0.2335], ["N", 0.0, 0.8333, 0.2335], ["N", 1.0, 0.3333, 0.2335], ["H", 0.3333, 1.0, 0.2551], ["H", 0.1667, 0.1667, 0.2551], ["H", 0.3333, 0.5, 0.2551], ["H", 0.5, 0.8333, 0.2551], ["H", 0.6667, 0.6667, 0.2551], ["H", 0.6667, 0.1667, 0.2551], ["H", 0.8333, 0.5, 0.2551], ["H", 0.0, 0.8333, 0.2551], ["H", 1.0, 0.3333, 0.2551], ["Al", 0.9828, 0.1721, 0.6466], ["N", 0.4129, 0.3782, 0.799], ["O", 0.1489, 0.7957, 0.9619], ["O", 0.8676, 0.8848, 0.8525], ["La", 0.0111, 0.6483, 0.6588], ["O", 0.8774, 0.5028, 0.7909], ["O", 0.551, 0.1667, 0.7572], ["O", 0.8618, 0.1753, 0.9603], ["O", 0.7719, 0.4674, 0.8836], ["O", 0.416, 0.6934, 0.7591], ["La", 0.8793, 0.523, 0.9264], ["Al", 0.1598, 0.4867, 0.6469], ["N", 0.1357, 0.471, 0.8068], ["N", 0.3254, 0.6613, 0.8549], ["Al", 0.9194, 0.6876, 0.7925], ["N", 0.9688, 0.3727, 0.9098], ["Al", 0.3712, 0.3369, 0.7608], ["O", 0.1498, 0.8306, 0.6282], ["Al", 0.2576, 0.8082, 0.7063], ["N", 0.4605, 0.9767, 0.9586], ["O", 0.2716, 0.156, 0.7521], ["O", 0.7825, 0.6718, 0.817], ["O", 0.6702, 0.632, 0.9167], ["Al", 0.3154, 0.2227, 0.8224], ["O", 0.4654, 0.2017, 0.6999], ["Al", 0.7043, 0.7525, 0.8392], ["O", 0.8252, 0.6989, 0.7614], ["O", 0.6608, 0.7697, 0.6316], ["N", 0.9358, 0.0329, 0.7654], ["O", 0.8406, 0.7136, 0.6685], ["Al", 0.4534, 0.8038, 0.8288], ["O", 0.2663, 0.3421, 0.7031], ["Al", 0.5545, 0.6568, 0.8956], ["O", 0.0187, 0.4957, 0.6292], ["La", 0.79, 0.27, 0.8698], ["Al", 0.4038, 0.1176, 0.7341], ["O", 0.5236, 0.457, 0.7426], ["O", 0.9835, 0.1232, 0.6822], ["N", 0.2161, 0.9307, 0.857], ["Al", 0.4111, 0.0525, 0.8485], ["N", 0.3088, 0.9267, 0.7359], ["N", 0.6665, 0.5075, 0.6219], ["N", 0.0903, 0.8708, 0.7816], ["Al", 0.6762, 0.681, 0.951], ["O", 0.4884, 0.9444, 0.8545], ["O", 0.5585, 0.563, 0.6772], ["Al", 0.0029, 0.334, 0.9454], ["O", 0.59, 0.1875, 0.9168], ["O", 0.3111, 0.7951, 0.808], ["N", 0.3709, 0.2115, 0.9582], ["Al", 0.1146, 0.8479, 0.7423], ["O", 0.1545, 0.2205, 0.9116], ["Al", 0.6806, 0.6373, 0.649], ["O", 0.3294, 0.6651, 0.9613], ["N", 0.6718, 0.7786, 0.7314], ["Al", 0.1754, 0.6253, 0.8323], ["O", 0.8405, 0.6914, 0.9624], ["La", 0.7405, 0.5859, 0.7158], ["La", 0.1613, 0.4087, 0.8798], ["Al", 0.2032, 0.8826, 0.8957], ["O", 0.9655, 0.1918, 0.8592], ["O", 0.6343, 0.0309, 0.6952], ["La", 0.618, 0.2908, 0.7977], ["O", 0.8332, 0.4447, 0.6937], ["La", 0.919, 0.6823, 0.861], ["La", 0.6597, 0.0119, 0.9316], ["Al", 0.8535, 0.8689, 0.7451], ["O", 0.8303, 0.1729, 0.6353], ["O", 0.0018, 0.8965, 0.723], ["N", 0.0148, 0.7771, 0.9081], ["N", 0.4847, 0.9961, 0.6373], ["Al", 0.3464, 0.5211, 0.947], ["O", 0.2263, 0.8826, 0.6767], ["Al", 0.3087, 0.969, 0.6443], ["La", 0.6506, 0.2076, 0.6727], ["La", 0.8693, 0.0659, 0.815], ["O", 0.6015, 0.6151, 0.863], ["O", 0.1793, 0.3774, 0.9604], ["O", 0.3153, 0.6416, 0.6355], ["La", 0.0816, 0.0669, 0.8729], ["La", 0.5899, 0.6464, 0.7805], ["Al", 0.4097, 0.8015, 0.8816], ["O", 0.995, 0.4868, 0.8493], ["Al", 0.9983, 0.4961, 0.7101], ["O", 0.1113, 0.512, 0.6812], ["O", 0.2444, 0.3937, 0.7601], ["Al", 0.9493, 0.4213, 0.8127], ["N", 0.6189, 0.8217, 0.8161], ["O", 0.3876, 0.763, 0.7013], ["O", 0.6774, 0.8352, 0.961], ["Al", 0.1063, 0.0505, 0.7778], ["N", 0.0777, 0.6811, 0.7216], ["La", 0.4126, 0.5725, 0.7158], ["O", 0.5696, 0.8224, 0.8971], ["O", 0.2748, 0.0507, 0.9144], ["Al", 0.2156, 0.3622, 0.798], ["Al", 0.0191, 0.8344, 0.945], ["O", 0.3845, 0.5344, 0.9107], ["O", 0.977, 0.4623, 0.9641], ["Al", 0.307, 0.8045, 0.9466], ["La", 0.5314, 0.8415, 0.6602], ["O", 0.3014, 0.267, 0.8581], ["La", 0.5552, 0.929, 0.7394], ["N", 0.3074, 0.1296, 0.6366], ["N", 0.31, 0.8149, 0.9093], ["N", 0.1363, 0.1691, 0.8084], ["La", 0.0548, 0.2244, 0.7273], ["N", 0.1553, 0.3258, 0.6367], ["O", 0.0158, 0.4037, 0.7375], ["N", 0.0507, 0.0014, 0.9577], ["O", 0.5052, 0.5462, 0.964], ["N", 0.5569, 0.2353, 0.8497], ["Al", 0.4335, 0.1112, 0.9375], ["Al", 0.2028, 0.1395, 0.938], ["La", 0.3687, 0.3187, 0.6647], ["La", 0.5183, 0.3588, 0.8828], ["O", 0.3493, 0.0774, 0.8132], ["O", 0.9757, 0.0189, 0.6316], ["La", 0.034, 0.9504, 0.6729], ["Al", 0.2065, 0.885, 0.8138], ["O", 0.8068, 0.2493, 0.8154], ["La", 0.1862, 0.6137, 0.7652], ["O", 0.0634, 0.7039, 0.8211]]}, "definitions": "The barrier for holes is the channel's valence edge less the insulator's, and that for electrons is the insulator's conduction edge less the channel's. By our own rule, the glass's valence edge passes over one filled level for every 20 anions, which in oxides usually puts it 0.2 to 0.7 eV under the highest, and with nitrogen can put it further. Its conduction edge passes over up to as many empty levels that are spread over fewer than ten atoms.", "run_times": ["r²SCAN and HSE06 on the channel's crystal (4 atoms): 11 s on 16 vCPUs (Intel Xeon).", "melt, quench and vibrations of the glass with PET-MAD, 6 runs (115 atoms): 1,053 to 2,786 s each on 4 vCPUs (AMD EPYC, Intel Xeon).", "r²SCAN relaxation of the glass in the DFT code, 6 runs (115 atoms): 162 to 498 s each on 16 vCPUs (AMD EPYC, Intel Xeon).", "levels of the glass in the DFT code, once with HSE06 and twice with dielectric-dependent PBE0, 6 runs (115 atoms): 382 to 1,096 s each on 16 vCPUs (AMD EPYC, Intel Xeon).", "melt and quench of the insulator on the channel with PET-MAD, 10 runs (291 atoms): 947 to 2,076 s each on 16 vCPUs (AMD EPYC).", "r²SCAN relaxation of the stack in the DFT code, 10 runs (381 atoms): 476 to 1,132 s each on 16 vCPUs (Intel Xeon)."]}